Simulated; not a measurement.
{"formula": "MnCu5Au2", "space_group": "I4/mmm", "property": "magnetocrystalline anisotropy and orbital moments", "method": {"name": "r²SCAN with spin–orbit coupling, in the projected form, by second variation, summed by tetrahedra", "program": "dft", "known_error": "On 20 ferromagnetic metals in our tests, given their measured structures and orders, it had the measured easy direction for 16 and the anisotropy constant within a factor of two for 10, but another order can reverse its sign. r²SCAN has no unique form for spins that can tilt. On 60 random magnets with small cells, in the DFT code but with smearing, older PAW data and coarser k-meshes, the spin–orbit part in its multicollinear form, which we trust less, differed from the projected form's by a median of 21%, and had the other sign for 6. In the projected form, second variation came within 10% of self-consistent runs for 56 of the 58 of those that had both."}, "notes": ["With so heavy an element, second variation can be a third off a self-consistent result.", "The anisotropy is for 0 K, and includes the dipolar energy. We haven't tested the orbital moments against measurements.", "An element's sites are numbered as they come in the structure.", "The remaining notes are on the crystal's structure and ground state.", "r²SCAN can give a metal moments that are too large, or that the real one lacks, and can choose the wrong order."], "structure": {"cell": {"a": 4.372, "c": 11.273}, "sites": [["Mn", "2a", 0, 0, 0], ["Cu", "2b", 0, 0, 0.5], ["Cu", "8g", 0, 0.5, 0.1155], ["Au", "4e", 0, 0, 0.2501]], "relaxed_in": "r²SCAN", "starting_structure": "a calculated one from the Alexandria database"}, "values": {"anisotropy_constant_MJ_per_m3": -0.95, "anisotropy_energy_meV_per_magnetic_atom": -0.64, "easy_plane_at_right_angles_to": "c", "direction_is_clear_of_the_k_point_error": true, "orbital_moments_μB": {"spins along c": {"Mn": 0.015, "Cu1": 0.004, "Cu2": 0.003}, "spins along a": {"Mn": 0.003, "Cu1": 0.002, "Cu2": 0.003}}}, "ground_state": {"method": "r²SCAN", "program": "dft", "energy_above_hull_meV_per_atom": 88, "magnetic_order": "antiferromagnetic"}, "notes_on_the_results": {"notes": ["In the calculated order, spins are parallel out to 6.18 Å, and opposed in all of the Mn–Mn pairs at 6.43 Å and in none at 8.74 Å. The real crystal's pattern can be another.", "Spin–orbit coupling is added to the collinear state by second variation. In r²SCAN the spin moments within atomic spheres are Mn ±3.92, Cu2 ±0.04 μB.", "The spins lie in the plane at right angles to c. Along c they cost 0.64 meV per magnetic atom more, so K = −0.95 MJ/m³, to within about 0.05 from the k-points and how they are summed.", "In meV per magnetic atom, the energy along a less that along c is made of −0.56 from spin–orbit coupling in second variation with smearing, −0.01 from removing the smearing and −0.07 from the dipolar fields between the atoms (without a sample's shape). Half the change in each element's spin–orbit energy is Mn −0.06, Cu +0.00, Au −0.48. That splits what two elements cause together equally between them, and would add up to the first part if second order were exact.", "Orbital moments are means over a site's atoms, projected on orthogonalised (Löwdin) atomic orbitals, in second variation, and positive where parallel to the atom's spin.", "The dipolar part is summed over the spin density of the run without spin–orbit coupling. It leaves out each atom's field on itself, taking an atom to be all the points that lie nearest to it.", "In its projected form, r²SCAN sees the spin density only along the direction that is being tested, so a tilt of the spins away from that direction has no exchange field.", "The finest k-mesh has 5,832 points. The directions' energies are summed on it by tetrahedra, which have no smearing but converge more slowly with the k-mesh. The density, the spin and orbital moments and the elements' shares have a Gaussian smearing of 0.1 eV. The PAW data and the cutoff, of 528 eV, are the defaults of the DFT code."]}, "run_times": {"this_property": ["r²SCAN single point (16 atoms, 216 k-points, spin-polarised): 20 s on 8 vCPUs (Intel Xeon).", "NumPy and SciPy, dipolar sum over the spin density: 4 s on 8 vCPUs (Intel Xeon).", "r²SCAN single point with force-theorem magnetic anisotropy, continued from the converged state, 2 runs (16 atoms, 216 k-points, spin-polarised): 4.7 min (1,728-point k-mesh for the non-self-consistent bands) and 12 min (5,832-point k-mesh for the non-self-consistent bands) on 8 vCPUs (Intel Xeon).", "Together these used 2.2 vCPU-hours."]}}